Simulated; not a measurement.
{"material": "amorphous SiO₂/largely crystalline HfO₂ with an oxide layer of 50% Ce and 50% Ti", "family": "dipole layers between amorphous silica and largely crystalline hafnia", "design": {"dopant": "Ti", "codopant": "Ce", "share": 50}, "added_cations_1e14_per_cm2": {"Ce": 3.63, "Ti": 3.63}, "method": "Learned potentials made this structure. NEP89 quenched the two films, and PET-MAD relaxed them, and then, with every mass set to 25 u, melted the middle of the stack at 5000 K, held it at 3200 K for 4.5 ps, cooled it to 1400 K in 9 ps and then to 100 K, and relaxed it. r²SCAN at 500 eV (PAW, Γ point, dipole correction) then relaxed it for up to 12 steps, towards 0.12 eV/Å. Atoms tagged 0 stayed where the potentials put them, and those tagged 2 moved as one body. The undoped stacks' and crystalline oxides' values were calculated beforehand in the DFT code, with the same PAW files. A threshold shift is the vacuum step of a blank, which is the same stack with a layer of HfO₂, less this stack's.", "check_against_measurements": "This method missed its check: for six elements, differences between mean shifts were 0.32 V off, where 0.25 was allowed and predicting no change gives 0.44. That supports a large change's direction, and not its size. The other quantities are unchecked. No measured shift was compared for Ce. Measured with Ti alone, in other stacks: about +0.25 V for 1 nm of its oxide (Maeng et al., Applied Physics Letters 96, 082905, 2010).", "limits": "There is no silicon channel, gate metal or fixed charge, and the layer was put at the interface by hand. The potentials have no explicit long-range electrostatics. PET-MAD's energies favour large dipoles more than r²SCAN's do, so it probably exaggerates differences between layers. The slab's free faces can set its gap. The melt's height is fixed by an assumed volume for each oxide, which the added thickness mostly repeats.", "note": "This is one small glass. Its step scatters from glass to glass by 0.6 to 1.2 V, depending on the layer, so only the mean of many is a prediction. A state's shares are as the DFT code divides it among the atoms, and another division would give other shares.", "zero_of_the_shifts": "The blank only adds HfO₂ to HfO₂, which should shift nothing, yet its vacuum step lies 0.26 ± 0.05 V from that of the stack with no layer, for an unknown cause. So the zero of these shifts is unsure by about that much, and those from the blank were mostly more negative than the measured ones.", "threshold_shift_of_all_cells_V": {"mean": -0.348, "standard_error": 0.055, "cells": 124, "mean_from_the_stack_with_no_layer": -0.085}, "r2SCAN": {"vacuum_step_hafnia_less_silica_eV": -1.232, "slab_gap_eV": 1.591, "highest_filled_state_shares": {"O": 0.94, "Si": 0.0, "Hf": 0.05, "Ce": 0.0, "Ti": 0.0}, "lowest_empty_state_shares": {"O": 0.03, "Si": 0.0, "Hf": 0.0, "Ce": 0.96, "Ti": 0.0}, "threshold_shift_V": -0.196, "largest_force_left_eV_per_angstrom": 0.095, "dopants": {"Ce": {"effective_coordination_number": 4.81, "oxygen_bond_angstrom": 2.228, "share_of_its_oxygens_on_Si": 0.44, "share_of_its_oxygens_on_Hf": 0.33}, "Ti": {"effective_coordination_number": 4.98, "oxygen_bond_angstrom": 1.906, "share_of_its_oxygens_on_Si": 0.2, "share_of_its_oxygens_on_Hf": 0.65}}, "Si_O_Si_bridges": 43, "oxygens_on_one_Si": 10, "O_O_bonds": 0}, "structure_from_the_learned_potentials": {"cell_angstrom": [10.5, 10.5, 29.0], "elements": "O Si Si Si O O O Si O O O Si Si O Si O Si Si Si O Si O O Si O O O Si Si O O O O O Si O O Si O O Si O O O O Si O O Si O O O O Si O Si O O O Si Si O O Si O O O O O O O O O O O O O O O Hf O O O Hf O O O Hf O O Hf O Hf O O O O Hf O O O Hf O O Hf O O Hf Hf Hf O O O Hf O Hf O O O O O Hf Hf Hf Hf O O O Hf Hf O O Hf O O O Hf Hf Hf O Hf O O O Ce O O O O O O O Ti O O Ti Ce O O O O Ce Ce Ti O O Ti O", "tags": "001111000001101110010001101001100011101001111100110101001111100011011110122121111112121212212111211222211221211221212212121221111222122211212221111111111111111111111111", "positions_angstrom": [[3.377, 3.662, 5.905], [4.443, 4.417, 6.889], [7.312, 6.774, 8.979], [4.944, 8.561, 14.895], [7.955, 7.446, 12.527], [0.757, 7.259, 12.686], [4.053, 10.207, 8.354], [3.452, 9.07, 7.351], [10.32, 10.194, 5.718], [0.429, 7.787, 7.002], [9.6, 4.135, 7.216], [4.313, 8.682, 11.784], [5.027, 0.258, 9.538], [0.727, 4.237, 5.261], [7.027, 3.255, 12.844], [4.863, 1.873, 9.747], [1.616, 7.299, 11.326], [1.226, 7.245, 8.35], [0.24, 4.218, 8.335], [4.184, 5.844, 13.228], [5.361, 7.169, 6.833], [0.87, 9.965, 8.173], [9.397, 2.346, 5.228], [8.182, 9.079, 12.852], [0.81, 1.306, 9.947], [4.699, 8.564, 6.447], [8.165, 2.971, 11.633], [9.644, 3.925, 5.629], [10.428, 0.563, 8.848], [2.558, 5.999, 11.109], [9.123, 0.004, 9.549], [4.219, 6.012, 6.766], [7.773, 5.666, 7.861], [6.551, 6.678, 5.841], [1.448, 2.111, 11.17], [5.535, 2.626, 12.637], [9.985, 3.838, 9.707], [0.819, 9.331, 6.673], [8.883, 7.875, 14.72], [2.749, 7.837, 8.188], [1.814, 3.294, 6.108], [8.156, 8.143, 9.236], [2.028, 1.13, 12.307], [4.82, 8.892, 13.294], [6.986, 4.922, 12.827], [4.116, 5.839, 11.624], [6.019, 4.172, 6.496], [0.948, 5.666, 8.446], [7.818, 9.628, 9.858], [6.546, 10.354, 9.148], [9.992, 1.498, 7.595], [2.646, 8.584, 11.738], [1.41, 1.772, 5.697], [4.117, 3.328, 9.891], [2.364, 9.515, 6.222], [7.235, 5.285, 6.351], [4.835, 7.266, 11.175], [2.676, 3.017, 10.599], [0.863, 7.673, 9.92], [9.552, 3.762, 11.286], [7.834, 5.975, 11.915], [4.112, 3.984, 8.414], [5.928, 7.349, 8.361], [10.37, 1.303, 6.014], [7.282, 5.979, 10.384], [0.346, 3.038, 11.932], [1.483, 3.366, 7.706], [7.532, 9.618, 11.43], [4.649, 9.997, 10.92], [9.35, 5.281, 11.88], [4.706, 4.535, 10.835], [8.346, 4.826, 5.235], [1.674, 3.927, 19.908], [3.479, 5.288, 21.955], [10.478, 0.037, 21.952], [8.874, 6.667, 19.945], [6.978, 7.815, 21.765], [7.374, 9.934, 13.992], [6.206, 7.612, 15.245], [3.626, 8.137, 19.714], [3.162, 1.42, 18.085], [2.77, 9.621, 17.423], [10.478, 4.273, 17.909], [10.479, 3.814, 23.34], [7.16, 1.453, 17.943], [8.727, 2.52, 23.712], [3.396, 4.277, 18.143], [1.728, 1.15, 22.234], [5.267, 9.181, 19.466], [5.228, 7.772, 23.72], [3.479, 3.812, 23.337], [6.914, 6.904, 18.045], [5.23, 1.149, 22.234], [3.399, 6.907, 18.126], [1.68, 6.643, 20.145], [0.85, 8.404, 15.186], [3.477, 2.561, 21.751], [0.133, 2.682, 16.272], [1.882, 9.257, 19.881], [1.732, 4.96, 23.771], [3.478, 0.034, 21.949], [8.728, 6.406, 22.252], [1.728, 2.52, 23.705], [8.674, 3.907, 19.79], [2.057, 7.899, 16.621], [8.729, 10.216, 23.768], [10.479, 5.29, 21.959], [6.902, 8.119, 19.662], [10.478, 9.069, 23.347], [1.756, 5.394, 18.473], [10.268, 4.176, 14.97], [5.228, 2.519, 23.706], [10.471, 2.565, 21.753], [8.88, 0.323, 18.188], [5.229, 4.959, 23.77], [0.034, 8.159, 19.614], [10.47, 7.816, 21.766], [8.726, 7.773, 23.727], [5.042, 9.886, 15.835], [6.977, 2.563, 21.752], [0.581, 7.12, 17.955], [8.728, 1.153, 22.237], [6.874, 2.675, 19.543], [5.231, 6.401, 22.248], [6.98, 3.812, 23.34], [5.209, 1.519, 20.145], [0.164, 9.693, 18.175], [7.889, 9.449, 16.932], [10.422, 2.915, 19.731], [3.479, 9.068, 23.344], [6.98, 5.288, 21.957], [1.73, 10.215, 23.765], [8.553, 5.402, 18.335], [5.227, 10.215, 23.766], [1.726, 7.773, 23.719], [8.73, 4.961, 23.772], [5.172, 5.375, 18.223], [3.537, 2.741, 19.617], [6.979, 9.067, 23.346], [5.226, 3.947, 19.723], [1.729, 6.402, 22.248], [6.979, 0.035, 21.952], [3.476, 7.813, 21.763], [8.78, 1.377, 20.049], [3.647, 2.228, 13.628], [9.729, 9.641, 12.812], [3.613, 7.663, 15.269], [8.86, 6.193, 16.496], [2.91, 3.925, 14.36], [4.854, 5.253, 16.177], [0.176, 1.649, 18.185], [7.513, 2.597, 14.243], [3.595, 5.553, 15.01], [2.865, 0.02, 14.561], [1.926, 5.87, 16.06], [1.686, 0.241, 18.661], [10.271, 6.204, 14.654], [1.731, 1.379, 20.165], [4.691, 1.849, 15.574], [8.615, 9.196, 19.554], [1.802, 1.792, 15.886], [1.2, 9.651, 13.459], [7.025, 0.91, 15.502], [3.469, 0.667, 16.262], [5.209, 6.649, 20.078], [6.932, 4.286, 18.011], [7.781, 7.778, 16.129], [9.189, 1.3, 16.177]]}, "structure_after_r2SCAN": {"cell_angstrom": [10.5, 10.5, 29.0], "elements": "O Si Si Si O O O Si O O O Si Si O Si O Si Si Si O Si O O Si O O O Si Si O O O O O Si O O Si O O Si O O O O Si O O Si O O O O Si O Si O O O Si Si O O Si O O O O O O O O O O O O O O O Hf O O O Hf O O O Hf O O Hf O Hf O O O O Hf O O O Hf O O Hf O O Hf Hf Hf O O O Hf O Hf O O O O O Hf Hf Hf Hf O O O Hf Hf O O Hf O O O Hf Hf Hf O Hf O O O Ce O O O O O O O Ti O O Ti Ce O O O O Ce Ce Ti O O Ti O", "tags": "001111000001101110010001101001100011101001111100110101001111100011011110122121111112121212212111211222211221211221212212121221111222122211212221111111111111111111111111", "positions_angstrom": [[3.377, 3.662, 5.905], [4.443, 4.417, 6.889], [7.322, 6.765, 8.965], [5.262, 8.34, 14.716], [8.031, 7.4, 12.446], [0.941, 7.156, 12.616], [4.053, 10.207, 8.354], [3.452, 9.07, 7.351], [10.32, 10.194, 5.718], [0.429, 7.787, 7.002], [9.6, 4.135, 7.216], [4.461, 8.626, 11.675], [5.095, 0.237, 9.472], [0.727, 4.237, 5.261], [7.2, 3.176, 12.802], [5.009, 1.853, 9.647], [1.758, 7.256, 11.246], [1.226, 7.245, 8.35], [0.24, 4.218, 8.335], [4.347, 5.829, 13.05], [5.361, 7.169, 6.833], [0.87, 9.965, 8.173], [9.397, 2.346, 5.228], [8.318, 9.014, 12.639], [0.821, 1.335, 9.922], [4.699, 8.564, 6.447], [8.358, 2.893, 11.636], [9.644, 3.925, 5.629], [10.428, 0.563, 8.848], [2.684, 5.958, 10.953], [9.132, 0.006, 9.547], [4.219, 6.012, 6.766], [7.773, 5.666, 7.861], [6.551, 6.678, 5.841], [1.536, 2.05, 11.153], [5.77, 2.486, 12.48], [9.999, 3.821, 9.693], [0.819, 9.331, 6.673], [9.265, 7.583, 14.576], [2.749, 7.837, 8.188], [1.814, 3.294, 6.108], [8.206, 8.12, 9.149], [2.018, 1.01, 12.278], [5.112, 8.728, 13.136], [7.109, 4.84, 12.789], [4.245, 5.812, 11.459], [6.019, 4.172, 6.496], [0.948, 5.666, 8.446], [7.842, 9.594, 9.752], [6.58, 10.294, 9.016], [9.992, 1.498, 7.595], [2.795, 8.525, 11.68], [1.41, 1.772, 5.697], [4.226, 3.269, 9.849], [2.364, 9.515, 6.222], [7.235, 5.285, 6.351], [4.939, 7.237, 10.971], [2.849, 2.86, 10.63], [0.902, 7.674, 9.923], [9.69, 3.74, 11.279], [7.931, 5.917, 11.882], [4.112, 3.984, 8.414], [5.928, 7.349, 8.361], [10.37, 1.303, 6.014], [7.368, 5.947, 10.36], [0.541, 3.104, 11.889], [1.483, 3.366, 7.706], [7.519, 9.561, 11.317], [4.739, 10.012, 10.887], [9.463, 5.252, 11.883], [4.844, 4.47, 10.767], [8.346, 4.826, 5.235], [2.08, 3.572, 19.633], [3.906, 4.927, 21.683], [10.905, -0.324, 21.68], [9.273, 6.32, 19.689], [7.405, 7.454, 21.492], [7.647, 9.782, 13.896], [6.539, 7.397, 15.018], [4.057, 7.801, 19.47], [3.507, 1.148, 17.803], [3.155, 9.358, 17.15], [10.866, 3.92, 17.646], [10.906, 3.453, 23.068], [7.577, 1.13, 17.689], [9.154, 2.159, 23.44], [3.816, 3.961, 17.894], [2.156, 0.789, 21.962], [5.696, 8.847, 19.224], [5.655, 7.411, 23.448], [3.906, 3.451, 23.065], [7.315, 6.557, 17.791], [5.657, 0.788, 21.962], [3.77, 6.602, 17.882], [2.094, 6.287, 19.884], [1.168, 8.217, 15.081], [3.904, 2.2, 21.479], [0.475, 2.372, 16.015], [2.3, 8.898, 19.595], [2.159, 4.599, 23.499], [3.906, -0.327, 21.676], [9.156, 6.045, 21.98], [2.155, 2.159, 23.433], [9.088, 3.563, 19.536], [2.39, 7.625, 16.457], [9.156, 9.856, 23.496], [10.906, 4.929, 21.687], [7.328, 7.787, 19.4], [10.905, 8.708, 23.075], [2.157, 5.049, 18.219], [10.605, 3.84, 14.732], [5.656, 2.158, 23.434], [10.898, 2.204, 21.481], [9.296, -0.046, 17.938], [5.656, 4.598, 23.498], [0.437, 7.805, 19.375], [10.897, 7.455, 21.493], [9.153, 7.412, 23.454], [5.375, 9.661, 15.663], [7.404, 2.202, 21.48], [0.919, 6.741, 17.722], [9.155, 0.792, 21.965], [7.282, 2.351, 19.294], [5.658, 6.04, 21.976], [7.407, 3.451, 23.068], [5.625, 1.183, 19.856], [0.574, 9.325, 17.904], [8.232, 9.087, 16.783], [10.827, 2.557, 19.463], [3.906, 8.707, 23.071], [7.408, 4.927, 21.684], [2.157, 9.854, 23.493], [8.961, 5.052, 18.08], [5.655, 9.854, 23.494], [2.153, 7.412, 23.446], [9.158, 4.6, 23.5], [5.59, 5.052, 17.967], [3.953, 2.416, 19.353], [7.406, 8.706, 23.074], [5.64, 3.622, 19.472], [2.156, 6.041, 21.976], [7.407, -0.326, 21.68], [3.903, 7.452, 21.491], [9.208, 1.024, 19.774], [3.887, 1.955, 13.413], [9.872, 9.506, 12.532], [3.951, 7.446, 15.132], [9.182, 5.814, 16.228], [3.289, 3.726, 14.122], [5.25, 5.014, 15.932], [0.584, 1.289, 17.908], [7.671, 2.539, 14.213], [3.936, 5.336, 14.82], [3.207, -0.245, 14.289], [2.281, 5.603, 15.831], [2.077, -0.087, 18.403], [10.602, 5.916, 14.484], [2.14, 1.03, 19.901], [5.002, 1.604, 15.329], [9.05, 8.858, 19.335], [2.143, 1.524, 15.548], [1.292, 9.524, 13.42], [7.295, 0.762, 15.391], [3.81, 0.384, 16.002], [5.629, 6.315, 19.802], [7.34, 3.938, 17.75], [8.1, 7.458, 15.936], [9.559, 0.965, 15.902]]}, "run_times": ["melt and quench of 2 cells with the learned potential PET-MAD, 64 runs (168 atoms): 2,435 to 5,540 s each on 4 vCPUs (AMD EPYC, Intel Xeon).", "r²SCAN relaxation, 128 runs (168 atoms): 388 to 6,854 s each on 16 vCPUs (AMD EPYC, Intel Xeon).", "HSE06 single point, 3 runs (168 atoms): 588 to 840 s each on 16 vCPUs (AMD EPYC)."]}